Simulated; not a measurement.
{"formula": "Ba3SiSe5", "space_group": "Pnma", "property": "effective masses", "method": {"name": "r²SCAN+rVV10 without spin–orbit coupling or phonons, as the bare bands' conductivity masses, averaged over each edge's carriers at 300 K", "program": "The DFT code and BoltzTraP2 26.3.1", "known_error": "In our tests against HSE06 with spin–orbit coupling, r²SCAN's mean masses were 8% off for the electrons of 12 semiconductors and 13% off for the holes of nine, which were mostly too light."}, "notes": ["A carrier's mass is the harmonic mean over directions.", "The distance to the next band is the least at one k-point, among the states within 0.1 eV of the edge.", "Coordinates of k are in the reciprocal axes of the conventional cell.", "The remaining notes are on the crystal's structure and ground state.", "The gap in r²SCAN+rVV10 is typically 20 to 30% too narrow, by our tests."], "structure": {"cell": {"a": 12.406, "b": 9.864, "c": 8.888}, "sites": [["Ba", "4c", 0.02, 0.25, 0.1125], ["Ba", "8d", 0.1819, 0.017, 0.5742], ["Si", "4c", 0.3996, 0.25, 0.8066], ["Se", "4c", 0.219, 0.25, 0.8482], ["Se", "4c", 0.2647, 0.25, 0.3157], ["Se", "4c", 0.498, 0.25, 0.0189], ["Se", "8d", 0.0558, 0.561, 0.1809]], "relaxed_in": "r²SCAN+rVV10", "starting_structure": "a calculated one from the Open Quantum Materials Database"}, "values": {"electron_mass_mₑ": 0.89, "electron_masses_by_direction_mₑ": {"along b": 0.49, "along c": 1.3, "along a": 1.7}, "electron_density_of_states_mass_mₑ": 1.6, "effective_density_of_conduction_states_at_300_K_per_cm3": 4.9e+19, "conduction_bottom_at": "zone-boundary point k = (0, 0, 0.5)", "distance_to_the_next_conduction_band_eV": 0.0, "hole_mass_mₑ": 1.7, "hole_masses_by_direction_mₑ": {"along a": 0.75, "along c": 3.7, "along b": 8.5}, "hole_density_of_states_mass_mₑ": 2.3, "effective_density_of_valence_states_at_300_K_per_cm3": 8.9e+19, "valence_top_at": "Γ", "distance_to_the_next_valence_band_eV": 0.0}, "ground_state": {"method": "r²SCAN+rVV10", "program": "dft", "energy_above_hull_meV_per_atom": 0, "magnetic_order": "none"}, "notes_on_the_results": {"notes": ["Two bands meet at the conduction bottom, to within 5 meV."]}, "run_times": {"this_property": ["r²SCAN+rVV10 single point with band energies, 7 runs (36 atoms, 12 k-points): from 13 s (bands at 1 k-point) to 3.3 min (bands at 320 k-points) on 16 vCPUs, summing to 9.9 min.", "BoltzTraP2, band interpolation and Boltzmann transport (36 atoms, 12 bands, 403 irreducible k-points): 6 s on 4 vCPUs (AMD EPYC).", "Together these used 2.7 vCPU-hours."]}}